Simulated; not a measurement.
{"formula": "CdPdH2F8", "space_group": "C2/m", "property": "refractive index and optical absorption", "method": {"name": "r²SCAN+rVV10 by independent particles, moved to HSE06's gap, without excitons, local fields, phonons or spin–orbit coupling", "program": "dft", "known_error": "In our tests on 54 crystals with direct gaps over 1.2 eV, it missed the refractive index measured below the gap by 3% on average, while Abbe numbers were about a quarter too high, and absorption near the edge was often only half the measured."}, "notes": ["Local fields would lower the index and the absorption most for light polarised perpendicular to its chains.", "If this gap lies between the filled and the empty d levels of Pd, excitations within that shell can absorb light far below it.", "The onsets share the error of HSE06's gap. We have no test on such crystals, and in our tests on nine compounds of Pd, Pt or Ir without moments, none an oxide, fluoride or chloride, HSE06 missed the measured gap by 0.3 eV on average, either way.", "Coordinates of k are in the reciprocal axes of the conventional cell.", "The remaining notes are on the crystal's structure and ground state.", "In our tests on compounds of Rh, Ir, Pd, Pt or Au with oxygen or a halogen, the gap in r²SCAN+rVV10 was typically 30 to 50% narrower than HSE06's, which may itself be too wide."], "structure": {"cell": {"a": 8.07, "b": 5.546, "c": 6.524, "beta": 93.85}, "sites": [["Cd", "2a", 0, 0, 0], ["Pd", "2c", 0, 0, 0.5], ["H", "4i", 0.2752, 0, 0.7724], ["F", "4i", 0.236, 0, 0.554], ["F", "4i", 0.2755, 0, 0.9245], ["F", "8j", 0.0119, 0.2297, 0.2817]], "relaxed_in": "r²SCAN+rVV10", "starting_structure": "a calculated one from the Alexandria database"}, "values": {"refractive_index_at_long_wavelengths": 1.62, "electronic_permittivity": 2.64, "refractive_index_at_589_nm": 1.65, "refractive_index_at_589_nm_by_polarisation": {"along b": 1.59, "at 7° from a": 1.64, "nearly perpendicular to the ab plane": 1.72}, "birefringence_at_long_wavelengths": 0.126, "birefringence_at_589_nm": 0.134, "abbe_number": 33, "onset_of_direct_absorption_at_1_per_μm_eV": 4.84, "onset_above_band_gap_eV": 0.71, "onset_of_direct_absorption_at_10_per_μm_eV": 5.73, "direct_absorption_at_589_nm_per_μm": 0, "efficiency_of_an_ideal_solar_cell_0.5_μm_thick_by_direct_absorption_percent": 0.0}, "ground_state": {"method": "r²SCAN+rVV10", "program": "dft", "energy_above_hull_meV_per_atom": 48, "magnetic_order": "none"}, "notes_on_the_results": {"notes": ["Every transition is moved up by 1.80 eV, which makes the least direct gap 4.35 eV, as in HSE06. The band gap in HSE06 is 4.14 eV, and without phonons nothing is absorbed between the two.", "The transition across r²SCAN+rVV10's least direct gap, at a point near k = (1, 0.22, −0.5), is forbidden or nearly so: its Kane energy 2|p|²/m is under 0.01 eV. The first transition at that point whose mean Kane energy is 1 eV or more lies 3.03 eV higher.", "Direct absorption that is under 1 per μm, but can still matter in a thick piece, begins at the least direct gap of 4.35 eV.", "Some polarisation reaches 1 per μm at 4.69 eV, and at 4.90 eV all of them do, a spread of 0.21 eV. The first polarisation lies at 21° from a and the last along b, 90° apart.", "Up to 11 eV, the mean ε₂, smoothed by 0.1 eV, has peaks of 0.23 at 5.2 eV, 3.8 at 6.5 eV, 5.4 at 7.8 eV and 0.71 at 10.3 eV."]}, "run_times": {"this_property": ["HSE06 single point with band energies (12 atoms, 75 k-points, bands at 7 k-points): 19 s on 16 vCPUs (Intel Xeon).", "r²SCAN+rVV10 single point with independent-particle optics (12 atoms, 128 k-points, 64-point k-mesh for the optics, 87 bands, k·p interpolation between the k-points): 89 s on 4 vCPUs (Intel Xeon).", "r²SCAN+rVV10 single point with independent-particle optics (12 atoms, 128 k-points, 1 k-point for the optics, 24 empty bands): 23 s on 4 vCPUs (Intel Xeon).", "Together these used 13 vCPU-minutes."]}}